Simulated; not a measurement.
{"subject": "A step of wet etching: the Si–H bond of SiH₂(GeH₃)–H, attacked in water by OH⁻, with 3 further water molecules", "context": "The cluster is a free molecule that stands for one site of SiGe, with no lattice to hold it. The etchant is met in TMAH, KOH and ammonia baths. Clusters and etchants are crossed systematically, so this needn't be a workable etch, and one step's rate isn't a film's etch rate.", "cluster_smiles": "[GeH3][SiH2:1][H:2]", "etchant_smiles": "[OH-:3]", "numbered_atoms": "1 is the centre, 2 leaves it, and 3 or an atom like it attacks. Protons on N, O, S and halogens are free to move, so the names are of the starting forms.", "total_charge": -1, "method": {"search": "A learned potential (OrbMol-v2), with a correction for the solvent that we fitted to DFT, searched at random for the complexes, intermediates and saddles, with protons passing directly or by way of the other molecules. It kept only paths on which the named etchant breaks the named bond, though a water may bind the centre too, and which leave the cluster's other bonds whole. So an attack by another of the molecules, on another bond or on a capping group may be faster. Most of that search ran on a quicker network that we taught to copy the potential, which then refined the lowest. All structures are closed shells, so no path by way of radicals, or of the solid's own electrons and holes, was searched.", "structures_and_vibrations": "B3LYP-D4 in PySCF, in a C-PCM continuum of water with SMD's radii (but at least 2 Å for metals), then converged the lowest candidates, followed each saddle downhill to both its ends by relaxations in short steps, and gave the vibrations, by differences of its forces. Its basis is def2-SVP on H to F, and def2-TZVP on heavier atoms without the main groups' f functions, with diffuse functions on N, chalcogens and halogens. Every structure, vibration and energy here is from DFT or beyond. ", "energies": "Final energies are single points by PySCF, in the def2-TZVPD basis with density fitting, in SMD's continuum of water at 25 °C, with SMD18's radii for Br and I and at least 2 Å for each metal. Elements past Kr have def2's scalar-relativistic core potentials, and there is no other relativity, no spin–orbit coupling and no counterpoise correction. The second continuum is C-PCM, with 1.2 times the van der Waals radii (1.32 Å for H, and at least 2.4 Å for metals) and no surface tensions. The values in a vacuum are on the same structures. There most ions with two or more negative charges don't bind their last electrons, which only the basis holds in. CCSD(T) is a composite estimate of its basis limit in a vacuum, with ωB97M-V's solvation energy added: Hartree–Fock in quadruple zeta, MP2's correlation extrapolated from triple and quadruple zeta (both by PySCF), and Psi4's DLPNO-CCSD(T) less its local MP2 in triple zeta, with its normal cut-offs, but for a tight one on pairs and looser ones on triples. The bases are jun-cc-pV(n+d)Z for H, B to F and Al to Cl, cc-pwCVnZ for the d block, and aug-cc-pwCVnZ less its highest diffuse shell for the heavier p block, with core potentials from Cu on. The d block's outer cores and the heavier p block's d shells are correlated, and other cores are frozen. On 14 small reactions of ours, the local approximation was 0.014 eV (0.6% of their mean size) from canonical CCSD(T) on average, and at most 0.04 eV (3%), and bound every complex a little too weakly.", "charges_and_bond_orders": "Charges, Wiberg's bond orders (both in intrinsic atomic orbitals) and frontier levels are ωB97M-V's in SMD. Atoms are numbered by their lines in that point's own structure, and angles are in degrees.", "free_energies": "A free energy adds to each method's energy the zero-point and thermal terms of a rigid rotor and harmonic oscillator, with Grimme's free-rotor entropy for soft modes, at 1 mol/L. Each state is the lowest arrangement that was found for it, with no symmetry number or entropy of conformers, so values are for one bond. Changes of conformer and of hydrogen bonds, the moves of protons away from an intermediate's centre or within the reactants' and products' complexes, and a metal's uptake of water are all taken to be fast.", "barriers_and_rates": "The barrier is the largest rise in free energy along the path, from the separate reactants, their complex, or any intermediate that is reached before that rise's top. B3LYP-D4, with estimated thermal terms, judges which minima off the path are so reached. But where such a minimum seemed deep enough to raise the barrier, and its way in lay within about 30 kJ/mol of that top, ωB97M-V at 25 °C settles it for all methods. Every method's barrier is along the path that is lowest by ωB97M-V, which needn't be its own lowest. Rates are Eyring's, with no tunnelling or recrossing. The continuum is that of pure water at 25 °C at every temperature, which is a rough stand-in for a hot or concentrated bath, and its own entropy is counted in the energy. Bringing molecules together costs a gas's entropy here, so a barrier from the separate reactants probably grows too fast with temperature, by roughly 15 kJ/mol in 100 K, and these rates give no reliable activation energy."}, "known_errors": "These calculations missed their check against measurements, in every method. On 31 measured rates of molecules in water, ωB97M-V's barriers are 13 kJ/mol (17%) off on average, which is over a hundredfold in rate. It orders 49 of 53 clearly different pairs of molecules' rates rightly, but its differences are about as far off as the measured ones are large. Against 19 etch rates of Si, Ge and their compounds, each taken as one site's barrier, it's 27 kJ/mol (30%) off, and orders only 16 of 21 clear pairs rightly, so it doesn't predict selectivities. Its 22 activation energies are 30 kJ/mol (51%) too low on average. No molecule tested an oxidation, fluoride's attack on Si, or any bond of Si or Ge but Si–O, and nothing tested HfO₂, ZrO₂, a low-k film or any III–V compound but AlN. For Si–Si and Si–H bonds, ωB97M-V's barriers are 4 kJ/mol (5%) off on average against five etch rates of silicon, in baths with no oxidant. Water's own path also runs in such a bath, so a barrier above water's doesn't mean that this etchant slows the step. In our own tests, three new searches in place of the one, with an earlier and less thorough way of following them up, moved 102 barriers by 4 kJ/mol (6%) on average, 13 of them by over 10, and by at most 26. Converging and vibrating the structures again in a triple-zeta basis on every atom moved 21 smaller cases' barriers by 1.2 kJ/mol (1.4%) on average, and by at most 4. The forces leave out the grid's response. Adding it, on a finer grid, moved 34 structures' free energies by 0.3 kJ/mol on average (0.4% of a typical barrier), and by at most 3.", "separate_reactants": {"about": "The zero of every level is the cluster alone at 1 mol/L, and the etchant together with its waters at 1 mol/L, each in the continuum.", "cluster": {"centre": "Si1", "centre's_charge": 0.43, "centre's_neighbours": [{"atoms": "Si1–H3", "group": "H, which leaves", "length_ang": 1.486, "bond_order": 0.96, "charge": -0.13}, {"atoms": "Si1–Ge2", "group": "GeH₃", "length_ang": 2.39, "bond_order": 1.01, "charge": 0.23, "angle_from_the_leaving_atom": 110}, {"atoms": "Si1–H4", "group": "H", "length_ang": 1.486, "bond_order": 0.96, "charge": -0.13, "angle_from_the_leaving_atom": 109}, {"atoms": "Si1–H5", "group": "H", "length_ang": 1.486, "bond_order": 0.96, "charge": -0.13, "angle_from_the_leaving_atom": 109}], "highest_filled_eV": -10.049, "lowest_empty_eV": 1.314}, "etchant_with_its_waters": {"molecules": "OH⁻ + 3 H₂O", "highest_filled_eV": -9.85}}, "mechanism": "associative: the centre takes a new group, and the bond breaks afterwards", "lowest_path_found": [{"point": "the reactants' complex", "molecules": "GeSiH₆ + OH⁻ + 3 H₂O", "free_energy_at_25_C_kJ_per_mol": {"ωB97M-V": 29.3, "PBE0-D3(BJ)": 29.6, "r²SCAN-D4": 29.0, "LC-ωPBE-D3(BJ)": 30.0, "CCSD(T)": 30.7, "ωB97M-V in C-PCM": 39.7}, "energy_without_thermal_terms_by_ωB97M-V_kJ_per_mol": -20.1, "centre": "Si2", "centre's_charge": 0.43, "centre's_neighbours": [{"atoms": "Si2–H3", "group": "H, which leaves", "length_ang": 1.482, "bond_order": 0.96, "charge": -0.13}, {"atoms": "Si2–Ge1", "group": "GeH₃", "length_ang": 2.389, "bond_order": 1.01, "charge": 0.22, "angle_from_the_leaving_atom": 112}, {"atoms": "Si2–H11", "group": "H", "length_ang": 1.487, "bond_order": 0.96, "charge": -0.13, "angle_from_the_leaving_atom": 109}, {"atoms": "Si2–H12", "group": "H", "length_ang": 1.487, "bond_order": 0.96, "charge": -0.13, "angle_from_the_leaving_atom": 109}]}, {"point": "saddle 1", "what": "Between the two ends of its descents, Si2–O4 forms.", "unstable_mode_per_cm": "102i", "that_mode_mostly_changes": ["Si2–O4"], "free_energy_at_25_C_kJ_per_mol": {"ωB97M-V": 52.7, "PBE0-D3(BJ)": 55.6, "r²SCAN-D4": 51.5, "LC-ωPBE-D3(BJ)": 58.8, "CCSD(T)": 57.8, "ωB97M-V in C-PCM": 46.1}, "energy_without_thermal_terms_by_ωB97M-V_kJ_per_mol": -12.2, "centre": "Si2", "centre's_charge": 0.48, "centre's_neighbours": [{"atoms": "Si2–H3", "group": "H, which leaves", "length_ang": 1.481, "bond_order": 0.95, "charge": -0.15}, {"atoms": "Si2–Ge1", "group": "GeH₃", "length_ang": 2.382, "bond_order": 0.99, "charge": 0.21, "angle_from_the_leaving_atom": 117}, {"atoms": "Si2–O4", "group": "OH", "length_ang": 2.439, "bond_order": 0.14, "charge": -0.92, "hydrogen_bonds_accepted": 2, "angle_from_the_leaving_atom": 76}, {"atoms": "Si2–H11", "group": "H", "length_ang": 1.519, "bond_order": 0.87, "charge": -0.22, "angle_from_the_leaving_atom": 101}, {"atoms": "Si2–H12", "group": "H", "length_ang": 1.483, "bond_order": 0.95, "charge": -0.15, "angle_from_the_leaving_atom": 116}]}, {"point": "intermediate 1", "what": "an adduct", "molecules": "GeSiH₇O⁻ + 3 H₂O", "free_energy_at_25_C_kJ_per_mol": {"ωB97M-V": 22.0, "PBE0-D3(BJ)": 25.9, "r²SCAN-D4": 23.9, "LC-ωPBE-D3(BJ)": 38.0, "CCSD(T)": 22.4, "ωB97M-V in C-PCM": 10.4}, "energy_without_thermal_terms_by_ωB97M-V_kJ_per_mol": -37.7, "centre": "Si2", "centre's_charge": 0.76, "centre's_neighbours": [{"atoms": "Si2–H3", "group": "H, which leaves", "length_ang": 1.488, "bond_order": 0.9, "charge": -0.19}, {"atoms": "Si2–Ge1", "group": "GeH₃", "length_ang": 2.667, "bond_order": 0.64, "charge": -0.09, "angle_from_the_leaving_atom": 86}, {"atoms": "Si2–O6", "group": "OH", "length_ang": 1.81, "bond_order": 0.46, "charge": -0.88, "hydrogen_bonds_accepted": 2, "angle_from_the_leaving_atom": 95}, {"atoms": "Si2–H11", "group": "H", "length_ang": 1.489, "bond_order": 0.9, "charge": -0.19, "angle_from_the_leaving_atom": 118}, {"atoms": "Si2–H12", "group": "H", "length_ang": 1.485, "bond_order": 0.9, "charge": -0.19, "angle_from_the_leaving_atom": 121}]}, {"point": "saddle 2", "what": "Between the two ends of its descents, Si2–H3 breaks.", "unstable_mode_per_cm": "230i", "that_mode_mostly_changes": ["Si2–H3"], "free_energy_at_25_C_kJ_per_mol": {"ωB97M-V": 67.8, "PBE0-D3(BJ)": 66.3, "r²SCAN-D4": 63.5, "LC-ωPBE-D3(BJ)": 75.1, "CCSD(T)": 75.9, "ωB97M-V in C-PCM": 65.2}, "energy_without_thermal_terms_by_ωB97M-V_kJ_per_mol": 9.6, "centre": "Si2", "centre's_charge": 0.83, "centre's_neighbours": [{"atoms": "Si2–H3", "group": "H, which leaves", "length_ang": 2.308, "bond_order": 0.18, "charge": -0.47}, {"atoms": "Si2–Ge1", "group": "GeH₃", "length_ang": 2.388, "bond_order": 0.95, "charge": 0.17, "angle_from_the_leaving_atom": 79}, {"atoms": "Si2–O7", "group": "OH", "length_ang": 1.681, "bond_order": 0.71, "charge": -0.93, "hydrogen_bonds_accepted": 0, "angle_from_the_leaving_atom": 74}, {"atoms": "Si2–H11", "group": "H", "length_ang": 1.485, "bond_order": 0.89, "charge": -0.18, "angle_from_the_leaving_atom": 80}, {"atoms": "Si2–H12", "group": "H", "length_ang": 1.503, "bond_order": 0.85, "charge": -0.21, "angle_from_the_leaving_atom": 172}]}, {"point": "intermediate 2", "what": "an intermediate with the bond broken and a new group on the centre", "molecules": "GeSiH₆O + H⁻ + 3 H₂O", "free_energy_at_25_C_kJ_per_mol": {"ωB97M-V": 54.0, "PBE0-D3(BJ)": 51.5, "r²SCAN-D4": 44.9, "LC-ωPBE-D3(BJ)": 60.3, "CCSD(T)": 60.1, "ωB97M-V in C-PCM": 52.0}, "energy_without_thermal_terms_by_ωB97M-V_kJ_per_mol": 0.8, "centre": "Si2", "centre's_charge": 0.89, "centre's_neighbours": [{"atoms": "Si2–H3", "group": "H, which leaves", "length_ang": 3.436, "bond_order": 0, "charge": -0.51}, {"atoms": "Si2–Ge1", "group": "GeH₃", "length_ang": 2.396, "bond_order": 0.94, "charge": 0.16, "angle_from_the_leaving_atom": 91}, {"atoms": "Si2–O5", "group": "OH", "length_ang": 1.652, "bond_order": 0.78, "charge": -0.94, "hydrogen_bonds_accepted": 1, "angle_from_the_leaving_atom": 37}, {"atoms": "Si2–H11", "group": "H", "length_ang": 1.486, "bond_order": 0.92, "charge": -0.16, "angle_from_the_leaving_atom": 144}, {"atoms": "Si2–H12", "group": "H", "length_ang": 1.49, "bond_order": 0.9, "charge": -0.18, "angle_from_the_leaving_atom": 92}]}, {"point": "saddle 3", "what": "Between the two ends of its descents, H18 moves from O7 to H3.", "unstable_mode_per_cm": "1137i", "that_mode_mostly_changes": ["H3–H18", "O7–H18"], "free_energy_at_25_C_kJ_per_mol": {"ωB97M-V": 52.8, "PBE0-D3(BJ)": 48.2, "r²SCAN-D4": 39.5, "LC-ωPBE-D3(BJ)": 59.6, "CCSD(T)": 58.7, "ωB97M-V in C-PCM": 54.7}, "energy_without_thermal_terms_by_ωB97M-V_kJ_per_mol": 3.9, "note": "By ωB97M-V, with the thermal terms, it lies under a neighbouring minimum, and so is no barrier from that side.", "centre": "Si2", "centre's_charge": 0.91, "centre's_neighbours": [{"atoms": "Si2–H3", "group": "H₂, which leaves", "length_ang": 3.392, "bond_order": 0, "charge": -0.41}, {"atoms": "Si2–Ge1", "group": "GeH₃", "length_ang": 2.401, "bond_order": 0.93, "charge": 0.14, "angle_from_the_leaving_atom": 85}, {"atoms": "Si2–O7", "group": "OH", "length_ang": 1.628, "bond_order": 0.86, "charge": -1.02, "hydrogen_bonds_accepted": 0, "angle_from_the_leaving_atom": 34}, {"atoms": "Si2–H11", "group": "H", "length_ang": 1.496, "bond_order": 0.87, "charge": -0.21, "angle_from_the_leaving_atom": 106}, {"atoms": "Si2–H12", "group": "H", "length_ang": 1.492, "bond_order": 0.91, "charge": -0.18, "angle_from_the_leaving_atom": 140}], "other_changing_bonds": [{"atoms": "H3–H18", "length_ang": 1.067, "bond_order": 0.43}, {"atoms": "O7–H18", "length_ang": 1.176, "bond_order": 0.45}]}, {"point": "the products' complex", "molecules": "GeSiH₅O⁻ + H₂ + 3 H₂O", "free_energy_at_25_C_kJ_per_mol": {"ωB97M-V": -61.3, "PBE0-D3(BJ)": -53.2, "r²SCAN-D4": -64.3, "LC-ωPBE-D3(BJ)": -55.2, "CCSD(T)": -65.5, "ωB97M-V in C-PCM": -64.1}, "energy_without_thermal_terms_by_ωB97M-V_kJ_per_mol": -92.4, "centre": "Si2", "centre's_charge": 0.92, "centre's_neighbours": [{"atoms": "Si2–H3", "group": "H₂, which leaves", "length_ang": 4.83, "bond_order": 0, "charge": 0.0}, {"atoms": "Si2–Ge1", "group": "GeH₃", "length_ang": 2.404, "bond_order": 0.92, "charge": 0.12}, {"atoms": "Si2–O7", "group": "O", "length_ang": 1.612, "bond_order": 0.91, "charge": -1.04, "hydrogen_bonds_accepted": 3}, {"atoms": "Si2–H11", "group": "H", "length_ang": 1.498, "bond_order": 0.88, "charge": -0.2}, {"atoms": "Si2–H12", "group": "H", "length_ang": 1.498, "bond_order": 0.88, "charge": -0.2}], "imaginary_modes_counted_as_real_per_cm": ["25i"]}], "barrier": {"at_25_C_kJ_per_mol": {"ωB97M-V": 67.8, "PBE0-D3(BJ)": 66.3, "r²SCAN-D4": 63.5, "LC-ωPBE-D3(BJ)": 75.1, "CCSD(T)": 75.9, "ωB97M-V in C-PCM": 65.2}, "range_over_the_methods_kJ_per_mol": 12.4, "that_range_as_percent_of_ωB97M-V's_barrier": 18, "by_ωB97M-V_it_runs": "from the separate reactants to saddle 2", "its_parts_by_ωB97M-V_kJ_per_mol": {"energy_in_a_vacuum": -44.4, "the_continuum": 54.1, "zero_point_energy": 6.5, "thermal_enthalpy": -3.0, "minus_T_times_entropy": 54.6}, "the_same_rise_by_the_structures'_B3LYP-D4_kJ_per_mol": 92.1}, "rates": [{"celsius": 25, "barrier_by_ωB97M-V_kJ_per_mol": 67.8, "log10_of_the_rate_per_second_with_1_mol_per_L_of_etchant": {"ωB97M-V": 0.9, "PBE0-D3(BJ)": 1.2, "r²SCAN-D4": 1.7, "LC-ωPBE-D3(BJ)": -0.4, "CCSD(T)": -0.5, "ωB97M-V in C-PCM": 1.4}, "log10_of_the_dilute_rate_constant_from_the_separate_reactants_by_ωB97M-V_L_per_mol_s": 0.9}, {"celsius": 80, "barrier_by_ωB97M-V_kJ_per_mol": 77.7, "log10_of_the_rate_per_second_with_1_mol_per_L_of_etchant": {"ωB97M-V": 1.4, "PBE0-D3(BJ)": 1.6, "r²SCAN-D4": 2.0, "LC-ωPBE-D3(BJ)": 0.3, "CCSD(T)": 0.2, "ωB97M-V in C-PCM": 1.8}}], "another_path": {"mechanism": "associative: the centre takes a new group, and the bond breaks afterwards", "points": ["the reactants' complex", "saddle 1", "intermediate 1", {"point": "saddle 4", "what": "Between the two ends of its descents, Si2–H3 breaks and H13 moves from O4 to H3.", "unstable_mode_per_cm": "857i", "that_mode_mostly_changes": ["O4–H13", "H3–H13"], "free_energy_at_25_C_kJ_per_mol": {"ωB97M-V": 81.8, "PBE0-D3(BJ)": 79.9, "r²SCAN-D4": 69.7, "LC-ωPBE-D3(BJ)": 86.5, "CCSD(T)": 92.3, "ωB97M-V in C-PCM": 77.4}, "energy_without_thermal_terms_by_ωB97M-V_kJ_per_mol": 27.5, "centre": "Si2", "centre's_charge": 0.8, "centre's_neighbours": [{"atoms": "Si2–H3", "group": "H₂, which leaves", "length_ang": 2.133, "bond_order": 0.19, "charge": -0.3}, {"atoms": "Si2–Ge1", "group": "GeH₃", "length_ang": 2.389, "bond_order": 0.96, "charge": 0.17, "angle_from_the_leaving_atom": 77}, {"atoms": "Si2–O5", "group": "OH", "length_ang": 1.721, "bond_order": 0.61, "charge": -0.92, "hydrogen_bonds_accepted": 1, "angle_from_the_leaving_atom": 174}, {"atoms": "Si2–H11", "group": "H", "length_ang": 1.485, "bond_order": 0.91, "charge": -0.17, "angle_from_the_leaving_atom": 79}, {"atoms": "Si2–H12", "group": "H", "length_ang": 1.474, "bond_order": 0.92, "charge": -0.16, "angle_from_the_leaving_atom": 78}], "other_changing_bonds": [{"atoms": "H3–H13", "length_ang": 0.966, "bond_order": 0.53}, {"atoms": "O4–H13", "length_ang": 1.313, "bond_order": 0.35}]}, "the products' complex"], "barrier_at_25_C_kJ_per_mol": {"ωB97M-V": 81.8, "PBE0-D3(BJ)": 79.9, "r²SCAN-D4": 69.7, "LC-ωPBE-D3(BJ)": 86.5, "CCSD(T)": 92.3, "ωB97M-V in C-PCM": 77.4}}, "net_reaction": {"about": "That bond's reaction with the neutral reagent, between separate molecules in the continuum with no explicit water, each at 1 mol/L but for water, which is pure. Against eight measured equilibria, ωB97M-V's net reactions are 28 kJ/mol (109%) too favourable for the four in which HF replaces a borate's OH, and 6 (47%) off on average for the rest.", "smiles": "O + [SiH3][GeH3] >> O[SiH2][GeH3] + [H][H]", "free_energy_at_25_C_kJ_per_mol": {"ωB97M-V": -49.7, "PBE0-D3(BJ)": -42.6, "r²SCAN-D4": -54.0, "LC-ωPBE-D3(BJ)": -45.7, "CCSD(T)": -48.7, "ωB97M-V in C-PCM": -57.1}, "energy_without_thermal_terms_by_ωB97M-V_kJ_per_mol": -37.5}, "starts_in_the_search": 7844, "series": ["Si–H, with H or GeH₃ on the centre, in which what changes is the number of GeH₃ groups on the centre", "Si(GeH₃)–H, with H or OH on the centre, in which what changes is the number of OH groups on the centre", "Si(GeH₃)–H, with H or F on the centre, in which what changes is the number of F groups on the centre", "SiH₂(GeH₃)–H with each etchant"], "structures_ang": {"the separate cluster": ["Si -0.064 -1.006 -0.659", "Ge 0.063 0.990 0.649", "H -1.444 -1.201 -1.174", "H 0.865 -0.924 -1.816", "H 0.305 -2.189 0.162", "H -0.323 2.220 -0.197", "H 1.495 1.201 1.182", "H -0.896 0.911 1.854"], "the reactants' complex": ["Ge 0.208 1.113 1.646", "Si -1.527 1.990 0.257", "H -1.900 1.045 -0.822", "O -1.793 -2.022 0.189", "O 1.089 0.805 -2.206", "O 0.208 -1.530 -1.421", "O 2.152 -2.059 0.250", "H -0.173 -0.266 2.220", "H 1.535 0.964 0.874", "H 0.458 2.068 2.833", "H -2.732 2.261 1.086", "H -1.085 3.270 -0.356", "H -1.524 -1.606 1.021", "H 1.493 1.176 -1.408", "H 0.740 -0.104 -1.912", "H -1.023 -1.834 -0.449", "H 0.231 -2.166 -2.151", "H 2.243 -1.240 0.759", "H 1.402 -1.864 -0.409"], "saddle 1": ["Ge 0.235 2.185 -1.632", "Si 1.358 0.109 -1.304", "H 0.501 -1.091 -1.162", "O 0.338 0.384 0.895", "O -1.635 -2.641 0.913", "O -2.191 0.087 0.574", "O 0.915 -1.924 1.865", "H 0.573 3.216 -0.531", "H 0.588 2.855 -2.987", "H -1.301 2.009 -1.625", "H 1.976 -0.136 -2.669", "H 2.570 0.146 -0.451", "H 0.668 1.171 1.350", "H -1.938 -1.723 0.730", "H -0.729 -2.504 1.274", "H -1.189 0.280 0.706", "H -2.387 0.413 -0.316", "H 0.733 -0.966 1.538", "H 0.914 -1.871 2.831"], "intermediate 1": ["Ge 3.763 -0.494 -0.170", "Si 1.255 0.257 -0.679", "H 1.444 -0.368 -2.016", "O -2.199 -1.450 -1.038", "O -3.380 -0.792 1.470", "O -0.474 0.715 -0.955", "O -1.863 1.476 1.226", "H 4.129 -2.035 -0.223", "H 4.914 0.058 -1.109", "H 4.410 -0.143 1.234", "H 1.738 1.653 -0.495", "H 0.857 -0.564 0.493", "H -2.678 -1.319 -0.193", "H -4.311 -0.531 1.403", "H -2.874 0.060 1.458", "H -1.577 -0.684 -1.068", "H -1.219 1.601 1.939", "H -1.321 1.237 0.425", "H -0.615 1.323 -1.699"], "saddle 2": ["Ge 0.089 -1.487 1.498", "Si 1.705 0.270 1.534", "H 0.581 0.735 -0.428", "O -0.071 -0.852 -2.208", "O -2.706 0.129 -1.938", "O -1.563 1.883 -0.051", "O 2.876 0.295 0.329", "H -1.347 -0.970 1.266", "H 0.399 -2.492 0.363", "H 0.064 -2.314 2.814", "H 1.101 1.579 1.891", "H 2.607 -0.046 2.693", "H 0.227 -0.207 -1.488", "H -1.851 -0.318 -2.125", "H -2.444 0.808 -1.277", "H 0.025 -1.723 -1.790", "H -0.663 1.439 -0.193", "H 2.411 0.484 -0.510", "H -1.441 2.786 -0.381"], "intermediate 2": ["Ge 0.493 -1.466 -1.605", "Si 1.748 0.465 -0.945", "H -0.887 1.644 0.919", "O 0.966 -1.090 2.446", "O 1.342 1.001 0.563", "O -1.710 -0.590 1.713", "O -1.890 1.777 -1.391", "H -1.023 -1.183 -1.693", "H 0.684 -2.636 -0.615", "H 0.948 -1.958 -2.999", "H 3.192 0.112 -0.911", "H 1.562 1.530 -1.971", "H 1.277 -0.371 1.857", "H 0.342 1.306 0.714", "H -1.498 1.726 -0.471", "H -1.427 0.322 1.397", "H -2.343 -0.415 2.426", "H -0.006 -1.054 2.308", "H -1.768 0.881 -1.742"], "saddle 3": ["Ge 1.680 -1.197 0.234", "Si 1.809 0.819 1.533", "H -1.032 1.724 -0.085", "O -0.562 0.619 -2.338", "O -2.458 -1.358 -1.604", "O -2.163 -0.280 1.020", "O 0.948 2.055 0.915", "H 0.310 -1.904 0.325", "H 1.953 -0.944 -1.269", "H 2.740 -2.222 0.709", "H 1.390 0.459 2.923", "H 3.252 1.192 1.616", "H -0.695 1.079 -1.466", "H -2.461 -1.092 -0.659", "H -1.801 -0.739 -1.992", "H 0.324 0.230 -2.269", "H -1.706 0.515 0.635", "H -0.090 1.862 0.397", "H -1.439 -0.818 1.377"], "the products' complex": ["Ge 2.235 -0.579 -1.068", "Si -0.110 -1.057 -1.289", "H 1.230 -0.566 3.325", "O -3.007 1.307 -1.358", "O -1.764 -0.974 2.039", "O 0.170 2.039 0.715", "O -1.010 -0.105 -0.349", "H 3.114 -1.408 -2.040", "H 2.768 -0.869 0.357", "H 2.557 0.911 -1.351", "H -0.280 -2.512 -0.979", "H -0.440 -0.915 -2.744", "H -2.735 2.230 -1.254", "H -0.982 -0.854 2.598", "H -1.471 -0.655 1.135", "H -2.243 0.775 -0.984", "H 1.212 -0.134 2.698", "H -0.258 1.234 0.303", "H 1.012 2.131 0.246"], "saddle 4": ["Ge -0.757 -1.222 -1.341", "Si 0.041 1.025 -1.195", "H -1.899 1.150 -0.317", "O -1.710 0.640 1.897", "O 1.669 0.925 -1.744", "O 0.610 -0.537 2.327", "O 2.661 -0.721 0.438", "H -2.098 -1.280 -2.109", "H -0.997 -1.866 0.040", "H 0.235 -2.142 -2.102", "H -0.636 1.950 -2.139", "H 0.340 1.616 0.123", "H -1.832 0.934 0.623", "H 1.818 0.495 -2.601", "H 2.428 -0.158 -0.327", "H -0.286 -0.092 2.159", "H 0.942 -0.131 3.140", "H -2.447 0.029 2.053", "H 1.917 -0.615 1.076"]}, "run_times": ["search by a learned potential (OrbMol-v2) plus a model of solvation, 2 runs (11 to 19 atoms): 298 to 732 s each on 16 vCPUs (AMD EPYC).", "convergence of saddles, with the descents to their ends, by B3LYP-D4 in C-PCM water, in PySCF, 4 runs (19 atoms): 473 to 796 s each on 4 vCPUs (AMD EPYC, Intel Xeon).", "relaxation of the lowest candidates by B3LYP-D4 in C-PCM water, in PySCF, 9 runs (2 to 19 atoms): 12 to 550 s each on 4 vCPUs (AMD EPYC, Intel Xeon).", "vibrations by B3LYP-D4 in C-PCM water, in PySCF, 8 runs (19 atoms): 216 to 342 s each on 16 vCPUs (AMD EPYC, Intel Xeon).", "search by a learned potential (OrbMol-v2) plus a model of solvation, 4 runs (2 to 9 atoms): 10 to 30 s each on 4 vCPUs (AMD EPYC).", "vibrations by B3LYP-D4 in C-PCM water, in PySCF, 5 runs (2 to 11 atoms): 4 to 129 s each on 4 vCPUs (AMD EPYC).", "def2-TZVPD single points in PySCF, in four functionals in SMD water, and in ωB97M-V also in C-PCM and a vacuum, 13 runs (2 to 19 atoms): 5 to 329 s each on 4 vCPUs (AMD EPYC, Intel Xeon)."]}